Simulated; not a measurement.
{"formula": "Ba2CeAlS5", "space_group": "Cmc2_1", "property": "effective masses", "method": {"name": "r²SCAN+rVV10 without spin–orbit coupling or phonons, as the bare bands' conductivity masses, averaged over each edge's carriers at 300 K", "program": "The DFT code and BoltzTraP2 26.3.1", "known_error": "We have no test on magnets or on bands as narrow as its holes', whose masses depend strongly on the functional, and whose real carriers often hop as small polarons."}, "notes": ["A carrier's mass is the harmonic mean over directions.", "The distance to the next band is the least at one k-point, among the states within 0.1 eV of the edge.", "The moments are held in their order, which a real crystal may have lost at 300 K. Another order, even of nearly the same energy, can halve or double a heavy mass.", "Values are capped at 50 mₑ. A heavier mass is only rough, and the interpolation's noise can make it far too light.", "The remaining notes are on the crystal's structure and ground state.", "r²SCAN leaves the 4f electron of trivalent Ce at the Fermi level, which can make an insulator a metal. A partly filled 4f shell has several states in r²SCAN, and a calculation can end in one that is up to 0.1 eV per atom above the lowest.", "Beside the open 4f shell of trivalent Ce, Eu or Yb, the gap in r²SCAN+rVV10 usually opens at the 4f levels, and was 4 to 8 times too narrow in our tests on five oxides.", "r²SCAN+rVV10 can choose the wrong magnetic order, or give one to a crystal that really has none."], "caution": "Some of these results are doubtful; see the notes after them.", "values": {"electron_mass_mₑ": 0.6, "electron_masses_by_direction_mₑ": {"along a": 0.42, "along c": 0.55, "along b": 1.3}, "electron_density_of_states_mass_mₑ": 0.64, "effective_density_of_conduction_states_at_300_K_per_cm3": 1.3e+19, "distance_to_the_next_conduction_band_of_its_spin_eV": 0.26, "hole_mass_mₑ": "over 50", "hole_masses_by_direction_mₑ": {"along c": "over 50", "along a": "over 50", "along b": "over 50"}, "hole_density_of_states_mass_mₑ": 24, "effective_density_of_valence_states_at_300_K_per_cm3": 3e+21, "distance_to_the_next_valence_band_of_its_spin_eV": 0.0}, "structure": {"cell": {"a": 4.115, "b": 18.032, "c": 13.059}, "sites": [["Ba", "4a", 0, 0.1151, 0], ["Ba", "4a", 0, 0.1288, 0.3497], ["Ce", "4a", 0, 0.1993, 0.6523], ["Al", "4a", 0, 0.4476, 0.2646], ["S", "4a", 0, 0.0335, 0.6763], ["S", "4a", 0, 0.2957, 0.0083], ["S", "4a", 0, 0.3245, 0.3069], ["S", "4a", 0, 0.3495, 0.6728], ["S", "4a", 0, 0.4947, 0.9126]], "relaxed_in": "r²SCAN+rVV10", "starting_structure": "a calculated one from the Alexandria database"}, "ground_state": {"method": "r²SCAN+rVV10", "program": "dft", "energy_above_hull_meV_per_atom": 37, "magnetic_order": "antiferromagnetic", "kind_of_order_is_decided_in_this_method": false}, "notes_on_the_results": {"notes": ["Holes: 140 mₑ along c, 210 along a and over 16000 along b, with a harmonic mean of 260. Their density-of-states mass, with all bands and valleys, is 24.2 mₑ. At the edge's own wavevector, the next band of its spin lies 0.01 eV lower. Among the states within 0.1 eV of the edge, that vertical distance falls to zero.", "The gap of these bands, 0.54 eV, is well under HSE06's, 2.64, so their edges may be other states than the real ones, or have other shapes.", "The conduction band may be cerium's 4f, which r²SCAN misplaces.", "The magnetic cell is twice as large as the crystal's primitive cell. That folds the bands, so the next band can be the same one, brought from another wavevector.", "The remaining notes are on the crystal's structure and ground state.", "The magnetic order is undecided, since the lowest states are too close to rank with confidence.", "The gap depends on the order: in r²SCAN+rVV10 and on the same k-points, another state, with a net moment of 1.0 μB per formula unit, has a gap that is 0.08 eV narrower."]}, "run_times": {"this_property": ["r²SCAN+rVV10 single point with band energies, 6 runs (36 atoms, 40 k-points, spin-polarised): from 33 s (bands at 1 k-point) to 15 min (bands at 320 k-points) on 16 vCPUs, summing to 39 min.", "BoltzTraP2, band interpolation and Boltzmann transport (36 atoms, 8 bands, 286 irreducible k-points): 3 s on 4 vCPUs (AMD EPYC).", "Together these used 11 vCPU-hours."]}}